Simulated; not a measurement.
{"formula": "MgSiO3", "space_group": "Pnma", "property": "point defect", "of": {"defect": "O vacancy", "site": ["O", "8d", 0.2015, 0.5534, 0.6965]}, "method": {"name": "DD-RSH-CAM supercell at one k-point, with the atoms held where r²SCAN left them after a search in PBEsol, and corrected for its size", "program": "VASP 6.6.1, with our DFT code for the band gap and the permittivities, and pydefect 0.10.1 for the correction", "known_error": "Seven anion vacancies' levels were 0.2 eV from measured ones on average."}, "notes": ["Charges from +2 to −2 were calculated, in a supercell of 80 atoms whose images lie 9.5 Å apart. There, at one mean-value k-point, away from Γ, VASP relaxed twelve defect structures with PBEsol, and then, with r²SCAN, the best at each charge that the defect held. A relaxation stops, often at its first step in the second functional, once it is predicted to gain under 4 meV more in the first or 8 meV in the second, and that gain is counted. One that runs out of steps may have up to 50 meV left. The size correction (after Kumagai and Oba) uses a static permittivity of 13 to 24 by axis. Of two sites it is on the one that is lowest at a charge of +2, by 0.10 eV in PBEsol. Its other charges were started only there, and on another site its levels may differ.", "The remaining notes are on the crystal's structure and ground state.", "The measured crystal that matches it was made under high pressure, and may be only metastable at normal pressure.", "A real form can lie above another if it is made at high pressure or temperature. DFT can also misrank two forms, as r²SCAN puts rutile above anatase, and hcp Co above bcc.", "The gap in r²SCAN is typically 20 to 30% too narrow, by our tests."], "caution": "Some of these results are doubtful; see the notes after them.", "values": {"host_band_gap_eV": 9.87, "stable_charges": [2, 1, 0, -1, -2], "transition_levels": [{"charges": "+2/+1", "above_valence_band_eV": 5.46, "below_conduction_band_eV": 4.42}, {"charges": "+1/0", "above_valence_band_eV": 5.64, "below_conduction_band_eV": 4.23}, {"charges": "0/-1", "above_valence_band_eV": 8.01, "below_conduction_band_eV": 1.86}, {"charges": "-1/-2", "above_valence_band_eV": 8.21, "below_conduction_band_eV": 1.67}]}, "structure": {"cell": {"a": 4.933, "b": 6.899, "c": 4.774}, "sites": [["Mg", "4c", 0.0576, 0.25, 0.4849], ["Si", "4a", 0, 0, 0], ["O", "4c", 0.466, 0.25, 0.6034], ["O", "8d", 0.2015, 0.5534, 0.6965]], "relaxed_in": "r²SCAN", "starting_structure": "a measured one from the Crystallography Open Database"}, "ground_state": {"method": "r²SCAN", "program": "our DFT code", "energy_above_hull_meV_per_atom": 201, "magnetic_order": "none"}, "notes_on_the_results": {"notes": ["VASP then ran DD-RSH-CAM on five of the defect's structures and on the perfect cell, with the atoms held. Those are the states that were stable in r²SCAN or might become so, and the hybrid hasn't tested any other charge. The valence-band top is the perfect cell's highest level, moved by r²SCAN's step from its k-point to the true top, and the gap of 9.9 eV is DD-RSH-CAM's by our DFT code. DD-RSH-CAM's share of exact exchange falls from 100% at short range to 31% at long range, which is the inverse of the crystal's electronic permittivity, and is half way between at 0.3 Å.", "As the Fermi level rises through the gap, the defect's charge goes from +2 to +1, then 0, then −1, then −2. (+2/+1) lies 5.46 eV above the valence-band top and 4.42 eV below the conduction-band bottom. (+1/0) lies 5.64 eV above the valence-band top and 4.23 eV below the conduction-band bottom. (0/−1) lies 8.01 eV above the valence-band top and 1.86 eV below the conduction-band bottom. (−1/−2) lies 8.21 eV above the valence-band top and 1.67 eV below the conduction-band bottom.", "Counting from the valence-band top, the study from r²SCAN's energies, in HSE06's gap of 7.9 eV, has (+2/+1) at 4.04 eV; (+1/0) at 4.31 eV; (0/−1) at 6.77 eV; (−1/−2) at 7.16 eV. That puts (+2/+1) 3.89 eV, (+1/0) 3.62 eV, (0/−1) 1.17 eV and (−1/−2) 0.78 eV below HSE06's conduction-band bottom.", "At a charge of +2, its 2 nearest Si (at first 1.79 Å away) move about 0.3 Å outwards, and its nearest Mg (at first 2.06 Å away) moves about 0.15 Å outwards. At a charge of +1, with one unpaired electron, its 2 nearest Si (at first 1.79 Å away) move about 0.15 Å outwards, and its nearest Mg (at first 2.06 Å away) moves about 0.05 Å outwards. At a charge of 0, its 2 nearest Si (at first 1.79 Å away) move about 0.05 Å inwards, and its nearest Mg (at first 2.06 Å away) moves about 0.1 Å inwards. At a charge of −1, with one unpaired electron and 56% of the atoms' spin on two Si, its 2 nearest Si (at first 1.79 Å away) move about 0.05 Å inwards, and its nearest Mg (at first 2.06 Å away) moves about 0.25 Å inwards. At a charge of −2, its 2 nearest Si (at first 1.79 Å away) move about 0.05 Å inwards, and its nearest Mg (at first 2.06 Å away) moves about 0.4 Å inwards.", "At a charge of +1, DD-RSH-CAM leaves a force of 0.7 eV/Å, net of any in the perfect cell, on an atom, so that state might gain up to some tenths of an eV by relaxing.", "The charges +1 and −1 are stable by 0.10 eV at most, which is within this method's error, so they may not all be stable. In our tests on nine oxides of Zn, Cd or main-group metals, DD-RSH-CAM's gap was always wider than the measured one, by 0.7 eV on average. So this gap may be too wide, and levels may lie nearer one edge or both than is given.", "The remaining notes are on the crystal's structure and ground state.", "The crystal lies 201 meV per atom above another structure of this formula, a measured one (COD 1548551) in space group P2_1/c."]}, "run_times": {"this_property": ["Our DFT code, r²SCAN DFPT permittivity and Born charges with their ground state (20 atoms, 72 k-points, further k-points of its own for the field's response): 10 s on 16 vCPUs (AMD EPYC).", "Our DFT code, RPA@r²SCAN dielectric matrix at one q-point with its ground state (20 atoms, 4 k-points, 678 empty bands, 150 eV screening cutoff): 20 s on 16 vCPUs (Intel Xeon).", "Our DFT code, DD-RSH-CAM single point (20 atoms, 32 k-points): 41 s on 16 vCPUs (Intel Xeon).", "Our DFT code, DD-RSH-CAM's screened stand-in single point with band energies (20 atoms, 32 k-points, bands at 1 k-point): 49 s on 16 vCPUs (Intel Xeon).", "Our DFT code, r²SCAN single point (20 atoms, 72 k-points): 11 s on 4 vCPUs (Intel Xeon).", "Our DFT code, HSE06 single point with band energies (20 atoms, 32 k-points, bands at 1 k-point): 34 s on 16 vCPUs (Intel Xeon).", "Our DFT code, r²SCAN single point with band energies (20 atoms, 108 k-points, bands at 4 k-points): 12 s on 4 vCPUs (Intel Xeon).", "Our DFT code, r²SCAN DFPT Γ-point phonons, permittivity and Born charges with their ground state (20 atoms, 72 k-points, further k-points of its own for the field's response): 28 s on 16 vCPUs (AMD EPYC).", "pydefect, finite-size charge corrections, 18 runs: 2 to 3 s each on 4 vCPUs, summing to 40 s.", "Its runs, timed or not, include those on the perfect crystal, and the semilocal search for the defect's structures."]}}